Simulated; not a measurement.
{"material": "amorphous HoYO₃ on 4H-SiC", "family": "amorphous insulators on GaN and silicon carbide", "design": {"channel": "4H-SiC", "host": "Ho", "guest": "Y", "share": 0.5, "nitrogen": 0}, "what": "one periodic stack of partly crystallised HoYO₃ and 4H-SiC(0001), with two interfaces", "formula": "Ho18Y18C120H24O66Si120", "method": "Quenched from the melt with the learned potential PET-MAD, and partly relaxed in r²SCAN (our DFT code) with the channel's inner planes held. The barriers use this stack's line-up, HSE06 edges for the channel, and dielectric-dependent PBE0 edges for the vibrating glass. The channel is two mirrored halves, whose backs are capped with hydrogen and face each other across a gap.", "check_against_measurements": {"summary": "Barriers for holes were compared with 18 photoemission values from three groups, mostly of simple oxides on GaN. A change of insulator within one group's values was 0.63 eV off, against 1.03 eV for predicting no change, but among the metal oxides alone it was hardly better than predicting no change. Barriers for electrons failed the same check (1.6 eV off, no better than no change), and oxynitrides, the interface's own dipole and the other properties are unchecked.", "properties": {"barrier for holes": {"bar": "missed, with an error in a change of 0.63 eV, where 0.5 was allowed and predicting no change gives 1.03", "least_change_taken_as_resolved": "0.65 eV"}}, "failed": {"barrier for electrons": "an error in a change of 1.63 eV, against a bar of 0.50 and 1.60 for predicting no change"}}, "known_limit": "Against 12 measured cases on GaN and SiC, ten of this method's conduction edges were within about 0.8 eV, as often high as low. MgO's was about 3 eV too low, and that of an oxide of Al and Ti 1.5 eV too high. So a change in the barrier for electrons between insulators was no better than predicting none. Where our DFT code holds a lanthanide's 4f shell in the core, it uses pslibrary's PAW files with an added f projector. That projector was set by agreement with VASP, so a repeat in VASP isn't wholly independent.", "caveats": ["The learned potential treated Ho as Y. DFT has Ho with its 4f shell in the core, so the edges leave out any 4f levels.", "By our own rule, a cell is partly crystallised if its cations' strongest Bragg peak is over half a perfect crystal's. Glassy ones have 0.15 to 0.4 of it, and some lie between.", "The hybrid's gaps of these glasses can miss those of real films by about 2 eV either way. Silica's is 9.9 eV against a measured 8.9 (Afanas'ev and Stesmans, 2000), and MgO's barriers on GaN are 2.3 eV for holes and 0.1 for electrons, against a measured 1.2 and 2.8 (Supardan and colleagues, 2019)."], "caution": "Some of these results are doubtful; see the notes after them.", "quench_ps": 13.8, "partly_crystallised": true, "strongest_bragg_peak_of_the_cations": 0.503, "barriers_ev": {"electrons": -0.39, "holes": 2.915}, "r2scan_gap_at_one_k_point_ev": 1.412, "largest_force_left_ev_angstrom": 0.043, "structure_from_learned_potential": {"lattice_angstrom": [[9.228, 5.328, 0.0], [-9.228, 5.328, 0.0], [0.0, 0.0, 45.502]], "sites_fractional": [["Si", 0.9994, 0.5054, 0.6039], ["Si", 0.1664, 0.8366, 0.6026], ["Si", 0.003, 0.0033, 0.6025], ["Si", 0.1634, 0.3336, 0.6013], ["Si", 0.3342, 0.6677, 0.6041], ["Si", 0.3358, 0.1747, 0.6005], ["Si", 0.5051, 0.5053, 0.6003], ["Si", 0.6687, 0.8353, 0.601], ["Si", 0.4964, 0.0029, 0.6022], ["Si", 0.6679, 0.3365, 0.6042], ["Si", 0.8345, 0.6727, 0.6022], ["Si", 0.8326, 0.1684, 0.603], ["C", 0.1679, 0.6692, 0.5896], ["C", 0.332, 0.0036, 0.5883], ["C", 0.1667, 0.1694, 0.5876], ["C", 0.3335, 0.5016, 0.5888], ["C", 0.4993, 0.8356, 0.5892], ["C", 0.5043, 0.3378, 0.5878], ["C", 0.6691, 0.6708, 0.587], ["C", 0.8357, 0.0039, 0.5886], ["C", 0.666, 0.1683, 0.5893], ["C", 0.8334, 0.5034, 0.5894], ["C", 0.0017, 0.8367, 0.5882], ["C", 0.9975, 0.3368, 0.5892], ["Si", 0.1667, 0.6668, 0.5476], ["Si", 0.3329, 0.0003, 0.5469], ["Si", 0.1664, 0.1668, 0.5466], ["Si", 0.3331, 0.5005, 0.5471], ["Si", 0.4994, 0.8335, 0.5473], ["Si", 0.5013, 0.3341, 0.5467], ["Si", 0.6674, 0.6673, 0.5463], ["Si", 0.8339, 0.0009, 0.5471], ["Si", 0.6666, 0.167, 0.5474], ["Si", 0.8333, 0.5004, 0.5476], ["Si", 0.0003, 0.8338, 0.547], ["Si", 0.9991, 0.334, 0.5473], ["C", 0.1667, 0.5, 0.5332], ["C", 0.3333, 0.8333, 0.5332], ["C", 0.1667, 1.0, 0.5332], ["C", 0.3333, 0.3333, 0.5332], ["C", 0.5, 0.6667, 0.5332], ["C", 0.5, 0.1667, 0.5332], ["C", 0.6667, 0.5, 0.5332], ["C", 0.8333, 0.8333, 0.5332], ["C", 0.6667, 1.0, 0.5332], ["C", 0.8333, 0.3333, 0.5332], ["C", 0.0, 0.6667, 0.5332], ["C", 0.0, 0.1667, 0.5332], ["Si", 0.1667, 0.5, 0.4916], ["Si", 0.3333, 0.8333, 0.4916], ["Si", 0.1667, 1.0, 0.4916], ["Si", 0.3333, 0.3333, 0.4916], ["Si", 0.5, 0.6667, 0.4916], ["Si", 0.5, 0.1667, 0.4916], ["Si", 0.6667, 0.5, 0.4916], ["Si", 0.8333, 0.8333, 0.4916], ["Si", 0.6667, 1.0, 0.4916], ["Si", 0.8333, 0.3333, 0.4916], ["Si", 0.0, 0.6667, 0.4916], ["Si", 0.0, 0.1667, 0.4916], ["C", 0.1667, 0.6667, 0.4777], ["C", 0.3333, 0.0, 0.4777], ["C", 0.1667, 0.1667, 0.4777], ["C", 0.3333, 0.5, 0.4777], ["C", 0.5, 0.8333, 0.4777], ["C", 0.5, 0.3333, 0.4777], ["C", 0.6667, 0.6667, 0.4777], ["C", 0.8333, 0.0, 0.4777], ["C", 0.6667, 0.1667, 0.4777], ["C", 0.8333, 0.5, 0.4777], ["C", 0.0, 0.8333, 0.4777], ["C", 0.0, 0.3333, 0.4777], ["Si", 0.1667, 0.6667, 0.4362], ["Si", 0.3333, 0.0, 0.4362], ["Si", 0.1667, 0.1667, 0.4362], ["Si", 0.3333, 0.5, 0.4362], ["Si", 0.5, 0.8333, 0.4362], ["Si", 0.5, 0.3333, 0.4362], ["Si", 0.6667, 0.6667, 0.4362], ["Si", 0.8333, 0.0, 0.4362], ["Si", 0.6667, 0.1667, 0.4362], ["Si", 0.8333, 0.5, 0.4362], ["Si", 0.0, 0.8333, 0.4362], ["Si", 0.0, 0.3333, 0.4362], ["C", 1.0, 0.5, 0.4225], ["C", 0.1667, 0.8333, 0.4225], ["C", 0.0, 0.0, 0.4225], ["C", 0.1667, 0.3333, 0.4225], ["C", 0.3333, 0.6667, 0.4225], ["C", 0.3333, 0.1667, 0.4225], ["C", 0.5, 0.5, 0.4225], ["C", 0.6667, 0.8333, 0.4225], ["C", 0.5, 1.0, 0.4225], ["C", 0.6667, 0.3333, 0.4225], ["C", 0.8333, 0.6667, 0.4225], ["C", 0.8333, 0.1667, 0.4225], ["Si", 1.0, 0.5, 0.3809], ["Si", 0.1667, 0.8333, 0.3809], ["Si", 0.0, 0.0, 0.3809], ["Si", 0.1667, 0.3333, 0.3809], ["Si", 0.3333, 0.6667, 0.3809], ["Si", 0.3333, 0.1667, 0.3809], ["Si", 0.5, 0.5, 0.3809], ["Si", 0.6667, 0.8333, 0.3809], ["Si", 0.5, 1.0, 0.3809], ["Si", 0.6667, 0.3333, 0.3809], ["Si", 0.8333, 0.6667, 0.3809], ["Si", 0.8333, 0.1667, 0.3809], ["C", 0.1667, 0.6667, 0.3671], ["C", 0.3333, 0.0, 0.3671], ["C", 0.1667, 0.1667, 0.3671], ["C", 0.3333, 0.5, 0.3671], ["C", 0.5, 0.8333, 0.3671], ["C", 0.5, 0.3333, 0.3671], ["C", 0.6667, 0.6667, 0.3671], ["C", 0.8333, 0.0, 0.3671], ["C", 0.6667, 0.1667, 0.3671], ["C", 0.8333, 0.5, 0.3671], ["C", 0.0, 0.8333, 0.3671], ["C", 0.0, 0.3333, 0.3671], ["H", 0.1667, 0.6667, 0.3435], ["H", 0.3333, 0.0, 0.3435], ["H", 0.1667, 0.1667, 0.3435], ["H", 0.3333, 0.5, 0.3435], ["H", 0.5, 0.8333, 0.3435], ["H", 0.5, 0.3333, 0.3435], ["H", 0.6667, 0.6667, 0.3435], ["H", 0.8333, 0.0, 0.3435], ["H", 0.6667, 0.1667, 0.3435], ["H", 0.8333, 0.5, 0.3435], ["H", 0.0, 0.8333, 0.3435], ["H", 0.0, 0.3333, 0.3435], ["Si", 0.9956, 0.5014, 0.0003], ["Si", 0.1679, 0.8279, 0.9999], ["Si", 0.9968, 0.9956, 0.9979], ["Si", 0.1695, 0.3329, 0.0002], ["Si", 0.3258, 0.6578, 0.0005], ["Si", 0.3299, 0.1636, 0.9982], ["Si", 0.5012, 0.5002, 0.9987], ["Si", 0.6572, 0.8301, 0.9994], ["Si", 0.501, 0.0004, 0.999], ["Si", 0.6626, 0.3269, 0.9986], ["Si", 0.8319, 0.6713, 0.0008], ["Si", 0.8378, 0.1675, 0.9983], ["C", 0.1632, 0.6627, 0.0147], ["C", 0.3336, 0.9998, 0.0127], ["C", 0.1639, 0.1627, 0.0128], ["C", 0.335, 0.4977, 0.0143], ["C", 0.4927, 0.8306, 0.0135], ["C", 0.4976, 0.3299, 0.0123], ["C", 0.6641, 0.6672, 0.0138], ["C", 0.8307, 0.9972, 0.0124], ["C", 0.6686, 0.1653, 0.013], ["C", 0.8269, 0.4983, 0.0131], ["C", 0.0021, 0.8333, 0.0136], ["C", 0.0012, 0.3347, 0.0131], ["Si", 0.166, 0.666, 0.0556], ["Si", 0.3335, 0.0003, 0.0548], ["Si", 0.1661, 0.1656, 0.0548], ["Si", 0.334, 0.4997, 0.0554], ["Si", 0.4987, 0.833, 0.0551], ["Si", 0.4994, 0.3326, 0.0546], ["Si", 0.6659, 0.6667, 0.0552], ["Si", 0.8331, 0.9996, 0.0545], ["Si", 0.6671, 0.1664, 0.0548], ["Si", 0.8318, 0.4994, 0.055], ["Si", 0.0006, 0.8337, 0.0551], ["Si", 0.0002, 0.3335, 0.0549], ["C", 0.1667, 0.5, 0.0691], ["C", 0.3333, 0.8333, 0.0691], ["C", 0.1667, 1.0, 0.0691], ["C", 0.3333, 0.3333, 0.0691], ["C", 0.5, 0.6667, 0.0691], ["C", 0.5, 0.1667, 0.0691], ["C", 0.6667, 0.5, 0.0691], ["C", 0.8333, 0.8333, 0.0691], ["C", 0.6667, 1.0, 0.0691], ["C", 0.8333, 0.3333, 0.0691], ["C", 0.0, 0.6667, 0.0691], ["C", 0.0, 0.1667, 0.0691], ["Si", 0.1667, 0.5, 0.1107], ["Si", 0.3333, 0.8333, 0.1107], ["Si", 0.1667, 1.0, 0.1107], ["Si", 0.3333, 0.3333, 0.1107], ["Si", 0.5, 0.6667, 0.1107], ["Si", 0.5, 0.1667, 0.1107], ["Si", 0.6667, 0.5, 0.1107], ["Si", 0.8333, 0.8333, 0.1107], ["Si", 0.6667, 1.0, 0.1107], ["Si", 0.8333, 0.3333, 0.1107], ["Si", 0.0, 0.6667, 0.1107], ["Si", 0.0, 0.1667, 0.1107], ["C", 0.1667, 0.6667, 0.1245], ["C", 0.3333, 0.0, 0.1245], ["C", 0.1667, 0.1667, 0.1245], ["C", 0.3333, 0.5, 0.1245], ["C", 0.5, 0.8333, 0.1245], ["C", 0.5, 0.3333, 0.1245], ["C", 0.6667, 0.6667, 0.1245], ["C", 0.8333, 0.0, 0.1245], ["C", 0.6667, 0.1667, 0.1245], ["C", 0.8333, 0.5, 0.1245], ["C", 0.0, 0.8333, 0.1245], ["C", 0.0, 0.3333, 0.1245], ["Si", 0.1667, 0.6667, 0.166], ["Si", 0.3333, 0.0, 0.166], ["Si", 0.1667, 0.1667, 0.166], ["Si", 0.3333, 0.5, 0.166], ["Si", 0.5, 0.8333, 0.166], ["Si", 0.5, 0.3333, 0.166], ["Si", 0.6667, 0.6667, 0.166], ["Si", 0.8333, 0.0, 0.166], ["Si", 0.6667, 0.1667, 0.166], ["Si", 0.8333, 0.5, 0.166], ["Si", 0.0, 0.8333, 0.166], ["Si", 0.0, 0.3333, 0.166], ["C", 1.0, 0.5, 0.1797], ["C", 0.1667, 0.8333, 0.1797], ["C", 0.0, 0.0, 0.1797], ["C", 0.1667, 0.3333, 0.1797], ["C", 0.3333, 0.6667, 0.1797], ["C", 0.3333, 0.1667, 0.1797], ["C", 0.5, 0.5, 0.1797], ["C", 0.6667, 0.8333, 0.1797], ["C", 0.5, 1.0, 0.1797], ["C", 0.6667, 0.3333, 0.1797], ["C", 0.8333, 0.6667, 0.1797], ["C", 0.8333, 0.1667, 0.1797], ["Si", 1.0, 0.5, 0.2213], ["Si", 0.1667, 0.8333, 0.2213], ["Si", 0.0, 0.0, 0.2213], ["Si", 0.1667, 0.3333, 0.2213], ["Si", 0.3333, 0.6667, 0.2213], ["Si", 0.3333, 0.1667, 0.2213], ["Si", 0.5, 0.5, 0.2213], ["Si", 0.6667, 0.8333, 0.2213], ["Si", 0.5, 1.0, 0.2213], ["Si", 0.6667, 0.3333, 0.2213], ["Si", 0.8333, 0.6667, 0.2213], ["Si", 0.8333, 0.1667, 0.2213], ["C", 0.1667, 0.6667, 0.2352], ["C", 0.3333, 0.0, 0.2352], ["C", 0.1667, 0.1667, 0.2352], ["C", 0.3333, 0.5, 0.2352], ["C", 0.5, 0.8333, 0.2352], ["C", 0.5, 0.3333, 0.2352], ["C", 0.6667, 0.6667, 0.2352], ["C", 0.8333, 0.0, 0.2352], ["C", 0.6667, 0.1667, 0.2352], ["C", 0.8333, 0.5, 0.2352], ["C", 0.0, 0.8333, 0.2352], ["C", 0.0, 0.3333, 0.2352], ["H", 0.1667, 0.6667, 0.2587], ["H", 0.3333, 0.0, 0.2587], ["H", 0.1667, 0.1667, 0.2587], ["H", 0.3333, 0.5, 0.2587], ["H", 0.5, 0.8333, 0.2587], ["H", 0.5, 0.3333, 0.2587], ["H", 0.6667, 0.6667, 0.2587], ["H", 0.8333, 0.0, 0.2587], ["H", 0.6667, 0.1667, 0.2587], ["H", 0.8333, 0.5, 0.2587], ["H", 0.0, 0.8333, 0.2587], ["H", 0.0, 0.3333, 0.2587], ["Ho", 0.8394, 0.3496, 0.8656], ["O", 0.8342, 0.6888, 0.6377], ["O", 0.7401, 0.7667, 0.8519], ["Y", 0.8982, 0.1806, 0.7988], ["O", 0.9808, 0.8757, 0.9052], ["O", 0.7186, 0.9484, 0.8051], ["Y", 0.0303, 0.6416, 0.8007], ["Y", 0.8303, 0.3554, 0.6731], ["O", 0.6563, 0.9241, 0.9089], ["Ho", 0.6297, 0.9671, 0.6654], ["O", 0.6614, 0.3151, 0.9617], ["O", 0.6442, 0.1527, 0.8785], ["O", 0.5048, 0.4974, 0.9628], ["O", 0.3208, 0.1602, 0.9611], ["O", 0.0576, 0.3889, 0.6885], ["O", 0.1397, 0.2114, 0.8082], ["O", 0.2332, 0.0455, 0.7557], ["O", 0.3283, 0.9413, 0.9038], ["O", 0.5606, 0.3343, 0.7522], ["O", 0.0108, 0.0084, 0.6383], ["Ho", 0.4192, 0.8107, 0.9347], ["O", 0.5683, 0.7925, 0.6971], ["O", 0.6741, 0.3338, 0.6399], ["O", 0.3054, 0.6371, 0.9649], ["O", 0.9044, 0.189, 0.8496], ["Ho", 0.7376, 0.5475, 0.737], ["Y", 0.1797, 0.6375, 0.6733], ["Y", 0.1597, 0.245, 0.8636], ["O", 0.2485, 0.8236, 0.7871], ["Ho", 0.7881, 0.8231, 0.9326], ["O", 0.2443, 0.6451, 0.7227], ["Y", 0.4121, 0.1003, 0.8686], ["O", 0.5111, 0.0074, 0.9625], ["O", 0.464, 0.8721, 0.8453], ["Ho", 0.3414, 0.2424, 0.7322], ["O", 0.2664, 0.628, 0.9065], ["Ho", 0.9745, 0.8108, 0.8612], ["O", 0.6713, 0.7239, 0.752], ["Ho", 0.6931, 0.1476, 0.9314], ["O", 0.9851, 0.5106, 0.9645], ["O", 0.7469, 0.1352, 0.697], ["Ho", 0.751, 0.9452, 0.7314], ["O", 0.3336, 0.6633, 0.6403], ["Ho", 0.3497, 0.3416, 0.9338], ["O", 0.167, 0.8411, 0.6388], ["Ho", 0.6093, 0.3524, 0.8017], ["Y", 0.4414, 0.6291, 0.7309], ["O", 0.2615, 0.4814, 0.8464], ["O", 0.8506, 0.177, 0.9623], ["O", 0.4469, 0.1028, 0.7104], ["O", 0.3453, 0.1939, 0.6362], ["Ho", 0.2974, 0.8865, 0.7379], ["Y", 0.105, 0.4466, 0.9348], ["Y", 0.9894, 0.8342, 0.6717], ["Y", 0.7341, 0.7392, 0.8021], ["O", 0.523, 0.5146, 0.8104], ["O", 0.4017, 0.3025, 0.8826], ["Ho", 0.339, 0.3656, 0.663], ["Y", 0.1912, 0.0262, 0.8034], ["O", 0.8312, 0.6853, 0.9647], ["O", 0.9925, 0.9815, 0.9618], ["O", 0.8987, 0.1673, 0.7497], ["O", 0.8205, 0.6454, 0.6948], ["O", 0.8699, 0.9413, 0.692], ["O", 0.0636, 0.4484, 0.7876], ["O", 0.6338, 0.822, 0.9639], ["Y", 0.6582, 0.1914, 0.7387], ["O", 0.83, 0.1637, 0.6398], ["O", 0.1835, 0.3384, 0.9644], ["O", 0.5309, 0.943, 0.7503], ["O", 0.6702, 0.8314, 0.6367], ["O", 0.809, 0.5651, 0.7826], ["O", 0.9987, 0.512, 0.6403], ["Y", 0.6558, 0.6674, 0.6702], ["O", 0.045, 0.638, 0.8492], ["Y", 0.5848, 0.5224, 0.8657], ["O", 0.4282, 0.1236, 0.8171], ["Ho", 0.0546, 0.4067, 0.7377], ["O", 0.704, 0.5939, 0.9061], ["O", 0.9764, 0.8261, 0.8104], ["Y", 0.1668, 0.9603, 0.9346], ["O", 0.1695, 0.0316, 0.8542], ["O", 0.7035, 0.4287, 0.8459], ["O", 0.8781, 0.3804, 0.9113], ["Ho", 0.2649, 0.6773, 0.8628], ["Ho", 0.3339, 0.0395, 0.6686], ["O", 0.8398, 0.4099, 0.7233], ["Y", 0.2778, 0.4365, 0.8003], ["O", 0.2784, 0.4111, 0.7501], ["Ho", 0.5064, 0.9688, 0.8002], ["O", 0.4833, 0.4881, 0.701], ["O", 0.1802, 0.8204, 0.9641], ["O", 0.1543, 0.3223, 0.6371], ["O", 0.5171, 0.5135, 0.6361], ["O", 0.1562, 0.304, 0.9071], ["Ho", 0.9965, 0.1581, 0.6721], ["O", 0.2148, 0.1695, 0.6894], ["Y", 0.8017, 0.5092, 0.9381], ["Y", 0.6909, 0.964, 0.8617], ["O", 0.6969, 0.2023, 0.7896], ["O", 0.1799, 0.8372, 0.6942], ["O", 0.4832, 0.0034, 0.6387]]}, "structure_after_r2scan": {"lattice_angstrom": [[9.228, 5.328, 0.0], [-9.228, 5.328, 0.0], [0.0, 0.0, 45.502]], "sites_fractional": [["Si", 0.0003, 0.5038, 0.6041], ["Si", 0.1671, 0.8353, 0.6029], ["Si", 0.0039, 0.0018, 0.6026], ["Si", 0.165, 0.3325, 0.6018], ["Si", 0.3354, 0.667, 0.6043], ["Si", 0.3367, 0.1729, 0.6007], ["Si", 0.5052, 0.5035, 0.6005], ["Si", 0.6696, 0.8337, 0.6013], ["Si", 0.4974, 0.0017, 0.6024], ["Si", 0.6688, 0.3351, 0.6046], ["Si", 0.8351, 0.6711, 0.6026], ["Si", 0.8335, 0.1665, 0.6032], ["C", 0.1686, 0.6681, 0.59], ["C", 0.333, 0.0023, 0.5887], ["C", 0.1677, 0.1684, 0.5879], ["C", 0.3341, 0.5008, 0.5891], ["C", 0.5005, 0.8348, 0.5895], ["C", 0.5049, 0.3364, 0.5881], ["C", 0.6694, 0.6692, 0.5874], ["C", 0.8362, 0.0024, 0.5889], ["C", 0.667, 0.1673, 0.5897], ["C", 0.8343, 0.5023, 0.5898], ["C", 0.0021, 0.8353, 0.5886], ["C", 0.9987, 0.3354, 0.5897], ["Si", 0.1668, 0.6666, 0.5477], ["Si", 0.333, 0.0001, 0.547], ["Si", 0.1666, 0.1666, 0.5467], ["Si", 0.3331, 0.5002, 0.5472], ["Si", 0.4996, 0.8333, 0.5474], ["Si", 0.5015, 0.3339, 0.5468], ["Si", 0.6674, 0.667, 0.5465], ["Si", 0.834, 0.0006, 0.5471], ["Si", 0.6668, 0.1668, 0.5475], ["Si", 0.8334, 0.5002, 0.5477], ["Si", 0.0004, 0.8336, 0.5471], ["Si", 0.9993, 0.3337, 0.5474], ["C", 0.1667, 0.5, 0.5332], ["C", 0.3333, 0.8333, 0.5332], ["C", 0.1667, 1.0, 0.5332], ["C", 0.3333, 0.3333, 0.5332], ["C", 0.5, 0.6667, 0.5332], ["C", 0.5, 0.1667, 0.5332], ["C", 0.6667, 0.5, 0.5332], ["C", 0.8333, 0.8333, 0.5332], ["C", 0.6667, 1.0, 0.5332], ["C", 0.8333, 0.3333, 0.5332], ["C", 0.0, 0.6667, 0.5332], ["C", 0.0, 0.1667, 0.5332], ["Si", 0.1667, 0.5, 0.4916], ["Si", 0.3333, 0.8333, 0.4916], ["Si", 0.1667, 1.0, 0.4916], ["Si", 0.3333, 0.3333, 0.4916], ["Si", 0.5, 0.6667, 0.4916], ["Si", 0.5, 0.1667, 0.4916], ["Si", 0.6667, 0.5, 0.4916], ["Si", 0.8333, 0.8333, 0.4916], ["Si", 0.6667, 1.0, 0.4916], ["Si", 0.8333, 0.3333, 0.4916], ["Si", 0.0, 0.6667, 0.4916], ["Si", 0.0, 0.1667, 0.4916], ["C", 0.1667, 0.6667, 0.4777], ["C", 0.3333, 0.0, 0.4777], ["C", 0.1667, 0.1667, 0.4777], ["C", 0.3333, 0.5, 0.4777], ["C", 0.5, 0.8333, 0.4777], ["C", 0.5, 0.3333, 0.4777], ["C", 0.6667, 0.6667, 0.4777], ["C", 0.8333, 0.0, 0.4777], ["C", 0.6667, 0.1667, 0.4777], ["C", 0.8333, 0.5, 0.4777], ["C", 0.0, 0.8333, 0.4777], ["C", 0.0, 0.3333, 0.4777], ["Si", 0.1667, 0.6667, 0.4362], ["Si", 0.3333, 0.0, 0.4362], ["Si", 0.1667, 0.1667, 0.4362], ["Si", 0.3333, 0.5, 0.4362], ["Si", 0.5, 0.8333, 0.4362], ["Si", 0.5, 0.3333, 0.4362], ["Si", 0.6667, 0.6667, 0.4362], ["Si", 0.8333, 0.0, 0.4362], ["Si", 0.6667, 0.1667, 0.4362], ["Si", 0.8333, 0.5, 0.4362], ["Si", 0.0, 0.8333, 0.4362], ["Si", 0.0, 0.3333, 0.4362], ["C", 1.0, 0.5, 0.4225], ["C", 0.1667, 0.8333, 0.4225], ["C", 0.0, 0.0, 0.4225], ["C", 0.1667, 0.3333, 0.4225], ["C", 0.3333, 0.6667, 0.4225], ["C", 0.3333, 0.1667, 0.4225], ["C", 0.5, 0.5, 0.4225], ["C", 0.6667, 0.8333, 0.4225], ["C", 0.5, 1.0, 0.4225], ["C", 0.6667, 0.3333, 0.4225], ["C", 0.8333, 0.6667, 0.4225], ["C", 0.8333, 0.1667, 0.4225], ["Si", 1.0, 0.5, 0.3809], ["Si", 0.1667, 0.8333, 0.3809], ["Si", 0.0, 0.0, 0.3809], ["Si", 0.1667, 0.3333, 0.3809], ["Si", 0.3333, 0.6667, 0.3809], ["Si", 0.3333, 0.1667, 0.3809], ["Si", 0.5, 0.5, 0.3809], ["Si", 0.6667, 0.8333, 0.3809], ["Si", 0.5, 1.0, 0.3809], ["Si", 0.6667, 0.3333, 0.3809], ["Si", 0.8333, 0.6667, 0.3809], ["Si", 0.8333, 0.1667, 0.3809], ["C", 0.1667, 0.6667, 0.3671], ["C", 0.3333, 0.0, 0.3671], ["C", 0.1667, 0.1667, 0.3671], ["C", 0.3333, 0.5, 0.3671], ["C", 0.5, 0.8333, 0.3671], ["C", 0.5, 0.3333, 0.3671], ["C", 0.6667, 0.6667, 0.3671], ["C", 0.8333, 0.0, 0.3671], ["C", 0.6667, 0.1667, 0.3671], ["C", 0.8333, 0.5, 0.3671], ["C", 0.0, 0.8333, 0.3671], ["C", 0.0, 0.3333, 0.3671], ["H", 0.1667, 0.6667, 0.3435], ["H", 0.3333, 0.0, 0.3435], ["H", 0.1667, 0.1667, 0.3435], ["H", 0.3333, 0.5, 0.3435], ["H", 0.5, 0.8333, 0.3435], ["H", 0.5, 0.3333, 0.3435], ["H", 0.6667, 0.6667, 0.3435], ["H", 0.8333, 0.0, 0.3435], ["H", 0.6667, 0.1667, 0.3435], ["H", 0.8333, 0.5, 0.3435], ["H", 0.0, 0.8333, 0.3435], ["H", 0.0, 0.3333, 0.3435], ["Si", 0.9966, 0.5005, 0.0004], ["Si", 0.1667, 0.8273, 0.0004], ["Si", 0.9965, 0.9943, 0.9979], ["Si", 0.1696, 0.3327, 0.0002], ["Si", 0.3267, 0.6587, 0.0005], ["Si", 0.33, 0.1631, 0.9988], ["Si", 0.5005, 0.4995, 0.9993], ["Si", 0.6579, 0.8288, 0.9997], ["Si", 0.5011, 0.9994, 0.9993], ["Si", 0.6637, 0.3275, 0.9987], ["Si", 0.8313, 0.6691, 0.0012], ["Si", 0.837, 0.1658, 0.9987], ["C", 0.1637, 0.6624, 0.0147], ["C", 0.3336, 0.9991, 0.0128], ["C", 0.1635, 0.1623, 0.0127], ["C", 0.3344, 0.4977, 0.0143], ["C", 0.4938, 0.8303, 0.0136], ["C", 0.4982, 0.3295, 0.0124], ["C", 0.6641, 0.666, 0.0141], ["C", 0.8309, 0.9962, 0.0124], ["C", 0.6684, 0.1651, 0.0129], ["C", 0.828, 0.4977, 0.0132], ["C", 0.0011, 0.8323, 0.0137], ["C", 0.0012, 0.3336, 0.013], ["Si", 0.1661, 0.6658, 0.0556], ["Si", 0.3336, 0.0001, 0.0548], ["Si", 0.1658, 0.1654, 0.0547], ["Si", 0.3338, 0.4998, 0.0554], ["Si", 0.4987, 0.8328, 0.0551], ["Si", 0.4996, 0.3324, 0.0546], ["Si", 0.6658, 0.6665, 0.0553], ["Si", 0.8331, 0.9992, 0.0545], ["Si", 0.667, 0.1664, 0.0548], ["Si", 0.8319, 0.4993, 0.0551], ["Si", 0.0003, 0.8336, 0.0551], ["Si", 0.0004, 0.3334, 0.0549], ["C", 0.1667, 0.5, 0.0691], ["C", 0.3333, 0.8333, 0.0691], ["C", 0.1667, 1.0, 0.0691], ["C", 0.3333, 0.3333, 0.0691], ["C", 0.5, 0.6667, 0.0691], ["C", 0.5, 0.1667, 0.0691], ["C", 0.6667, 0.5, 0.0691], ["C", 0.8333, 0.8333, 0.0691], ["C", 0.6667, 1.0, 0.0691], ["C", 0.8333, 0.3333, 0.0691], ["C", 0.0, 0.6667, 0.0691], ["C", 0.0, 0.1667, 0.0691], ["Si", 0.1667, 0.5, 0.1107], ["Si", 0.3333, 0.8333, 0.1107], ["Si", 0.1667, 1.0, 0.1107], ["Si", 0.3333, 0.3333, 0.1107], ["Si", 0.5, 0.6667, 0.1107], ["Si", 0.5, 0.1667, 0.1107], ["Si", 0.6667, 0.5, 0.1107], ["Si", 0.8333, 0.8333, 0.1107], ["Si", 0.6667, 1.0, 0.1107], ["Si", 0.8333, 0.3333, 0.1107], ["Si", 0.0, 0.6667, 0.1107], ["Si", 0.0, 0.1667, 0.1107], ["C", 0.1667, 0.6667, 0.1245], ["C", 0.3333, 0.0, 0.1245], ["C", 0.1667, 0.1667, 0.1245], ["C", 0.3333, 0.5, 0.1245], ["C", 0.5, 0.8333, 0.1245], ["C", 0.5, 0.3333, 0.1245], ["C", 0.6667, 0.6667, 0.1245], ["C", 0.8333, 0.0, 0.1245], ["C", 0.6667, 0.1667, 0.1245], ["C", 0.8333, 0.5, 0.1245], ["C", 0.0, 0.8333, 0.1245], ["C", 0.0, 0.3333, 0.1245], ["Si", 0.1667, 0.6667, 0.166], ["Si", 0.3333, 0.0, 0.166], ["Si", 0.1667, 0.1667, 0.166], ["Si", 0.3333, 0.5, 0.166], ["Si", 0.5, 0.8333, 0.166], ["Si", 0.5, 0.3333, 0.166], ["Si", 0.6667, 0.6667, 0.166], ["Si", 0.8333, 0.0, 0.166], ["Si", 0.6667, 0.1667, 0.166], ["Si", 0.8333, 0.5, 0.166], ["Si", 0.0, 0.8333, 0.166], ["Si", 0.0, 0.3333, 0.166], ["C", 1.0, 0.5, 0.1797], ["C", 0.1667, 0.8333, 0.1797], ["C", 0.0, 0.0, 0.1797], ["C", 0.1667, 0.3333, 0.1797], ["C", 0.3333, 0.6667, 0.1797], ["C", 0.3333, 0.1667, 0.1797], ["C", 0.5, 0.5, 0.1797], ["C", 0.6667, 0.8333, 0.1797], ["C", 0.5, 1.0, 0.1797], ["C", 0.6667, 0.3333, 0.1797], ["C", 0.8333, 0.6667, 0.1797], ["C", 0.8333, 0.1667, 0.1797], ["Si", 1.0, 0.5, 0.2213], ["Si", 0.1667, 0.8333, 0.2213], ["Si", 0.0, 0.0, 0.2213], ["Si", 0.1667, 0.3333, 0.2213], ["Si", 0.3333, 0.6667, 0.2213], ["Si", 0.3333, 0.1667, 0.2213], ["Si", 0.5, 0.5, 0.2213], ["Si", 0.6667, 0.8333, 0.2213], ["Si", 0.5, 1.0, 0.2213], ["Si", 0.6667, 0.3333, 0.2213], ["Si", 0.8333, 0.6667, 0.2213], ["Si", 0.8333, 0.1667, 0.2213], ["C", 0.1667, 0.6667, 0.2352], ["C", 0.3333, 0.0, 0.2352], ["C", 0.1667, 0.1667, 0.2352], ["C", 0.3333, 0.5, 0.2352], ["C", 0.5, 0.8333, 0.2352], ["C", 0.5, 0.3333, 0.2352], ["C", 0.6667, 0.6667, 0.2352], ["C", 0.8333, 0.0, 0.2352], ["C", 0.6667, 0.1667, 0.2352], ["C", 0.8333, 0.5, 0.2352], ["C", 0.0, 0.8333, 0.2352], ["C", 0.0, 0.3333, 0.2352], ["H", 0.1667, 0.6667, 0.2587], ["H", 0.3333, 0.0, 0.2587], ["H", 0.1667, 0.1667, 0.2587], ["H", 0.3333, 0.5, 0.2587], ["H", 0.5, 0.8333, 0.2587], ["H", 0.5, 0.3333, 0.2587], ["H", 0.6667, 0.6667, 0.2587], ["H", 0.8333, 0.0, 0.2587], ["H", 0.6667, 0.1667, 0.2587], ["H", 0.8333, 0.5, 0.2587], ["H", 0.0, 0.8333, 0.2587], ["H", 0.0, 0.3333, 0.2587], ["Ho", 0.8423, 0.341, 0.8658], ["O", 0.8354, 0.6856, 0.6383], ["O", 0.7487, 0.7603, 0.8519], ["Y", 0.9006, 0.1744, 0.7992], ["O", 0.9805, 0.8398, 0.9068], ["O", 0.72, 0.9434, 0.8064], ["Y", 0.0356, 0.637, 0.8004], ["Y", 0.8317, 0.3466, 0.6725], ["O", 0.6641, 0.9207, 0.9091], ["Ho", 0.6305, 0.9625, 0.6649], ["O", 0.667, 0.3185, 0.9614], ["O", 0.6509, 0.1491, 0.8789], ["O", 0.5023, 0.4959, 0.9635], ["O", 0.3209, 0.1598, 0.9616], ["O", 0.0585, 0.3801, 0.6892], ["O", 0.1459, 0.2041, 0.8091], ["O", 0.2405, 0.0409, 0.7562], ["O", 0.347, 0.9503, 0.9062], ["O", 0.5628, 0.3281, 0.7526], ["O", 0.0117, 0.0056, 0.6386], ["Ho", 0.4357, 0.8121, 0.9345], ["O", 0.5715, 0.7904, 0.6975], ["O", 0.6755, 0.3315, 0.6405], ["O", 0.3098, 0.6426, 0.9646], ["O", 0.9078, 0.1839, 0.8498], ["Ho", 0.7371, 0.5395, 0.737], ["Y", 0.1803, 0.632, 0.673], ["Y", 0.1726, 0.2434, 0.864], ["O", 0.2558, 0.8205, 0.7877], ["Ho", 0.7927, 0.82, 0.9337], ["O", 0.2449, 0.6375, 0.7237], ["Y", 0.4188, 0.0946, 0.8694], ["O", 0.5134, 0.0053, 0.9627], ["O", 0.4674, 0.8697, 0.8457], ["Ho", 0.345, 0.234, 0.7316], ["O", 0.2791, 0.6329, 0.9056], ["Ho", 0.979, 0.8019, 0.8612], ["O", 0.6713, 0.7187, 0.7523], ["Ho", 0.6943, 0.1505, 0.9327], ["O", 0.9879, 0.5069, 0.9644], ["O", 0.7465, 0.1246, 0.6978], ["Ho", 0.7521, 0.94, 0.7303], ["O", 0.3368, 0.6644, 0.6408], ["Ho", 0.3538, 0.3404, 0.935], ["O", 0.1691, 0.8397, 0.6394], ["Ho", 0.6142, 0.3485, 0.802], ["Y", 0.4433, 0.6208, 0.7305], ["O", 0.2719, 0.4777, 0.8462], ["O", 0.8473, 0.1723, 0.9627], ["O", 0.4487, 0.0971, 0.7108], ["O", 0.3463, 0.1885, 0.6367], ["Ho", 0.3041, 0.8838, 0.738], ["Y", 0.1154, 0.4536, 0.9346], ["Y", 0.9927, 0.8317, 0.6718], ["Y", 0.7385, 0.7325, 0.8023], ["O", 0.5276, 0.5069, 0.8106], ["O", 0.4046, 0.2946, 0.8823], ["Ho", 0.3413, 0.3568, 0.6628], ["Y", 0.1971, 0.0193, 0.8038], ["O", 0.827, 0.6794, 0.9651], ["O", 0.9916, 0.9774, 0.9616], ["O", 0.8968, 0.1612, 0.7501], ["O", 0.8241, 0.6474, 0.6962], ["O", 0.8762, 0.9408, 0.6927], ["O", 0.0684, 0.4408, 0.7879], ["O", 0.6365, 0.8194, 0.964], ["Y", 0.663, 0.1864, 0.7389], ["O", 0.8308, 0.1597, 0.6405], ["O", 0.1861, 0.3397, 0.9643], ["O", 0.5334, 0.9414, 0.7514], ["O", 0.6733, 0.8294, 0.6373], ["O", 0.8116, 0.5597, 0.7825], ["O", 0.9999, 0.5078, 0.6409], ["Y", 0.6583, 0.6621, 0.6698], ["O", 0.056, 0.6382, 0.8488], ["Y", 0.5875, 0.5156, 0.8659], ["O", 0.4344, 0.1212, 0.8175], ["Ho", 0.057, 0.3997, 0.7375], ["O", 0.6907, 0.5838, 0.9072], ["O", 0.9817, 0.8198, 0.8102], ["Y", 0.1722, 0.9579, 0.9347], ["O", 0.1717, 0.0203, 0.8553], ["O", 0.7105, 0.4244, 0.846], ["O", 0.8837, 0.3802, 0.9108], ["Ho", 0.2728, 0.6707, 0.8616], ["Ho", 0.3353, 0.0331, 0.6684], ["O", 0.8426, 0.4053, 0.7236], ["Y", 0.2803, 0.4272, 0.7998], ["O", 0.2803, 0.4013, 0.75], ["Ho", 0.5122, 0.9684, 0.8006], ["O", 0.4866, 0.4807, 0.7011], ["O", 0.1753, 0.8191, 0.9648], ["O", 0.1588, 0.3215, 0.6379], ["O", 0.5155, 0.509, 0.6366], ["O", 0.1637, 0.306, 0.9067], ["Ho", 0.9994, 0.1533, 0.6714], ["O", 0.2176, 0.1613, 0.6898], ["Y", 0.8105, 0.5134, 0.9372], ["Y", 0.6961, 0.9617, 0.8622], ["O", 0.7014, 0.1988, 0.7907], ["O", 0.1855, 0.8335, 0.6949], ["O", 0.4853, 0.0009, 0.6393]]}, "definitions": "The barrier for holes is the channel's valence edge less the insulator's, and that for electrons is the insulator's conduction edge less the channel's. By our own rule, the glass's valence edge passes over one filled level for every 20 anions, which in oxides usually puts it 0.2 to 0.7 eV under the highest, and with nitrogen can put it further. Its conduction edge passes over up to as many empty levels that are spread over fewer than ten atoms.", "notes_on_the_results": {"caveats": ["Half or more of this design's stacks partly crystallised, so its mean barriers aren't those of a wholly amorphous insulator."]}, "run_times": ["r²SCAN and HSE06 on the channel's crystal in our DFT code (8 atoms): 8 s on 16 vCPUs (Intel Xeon).", "melt, quench and vibrations of the glass with PET-MAD, 6 runs (100 atoms): 1,617 to 1,989 s each on 4 vCPUs (Intel Xeon).", "r²SCAN relaxation of the glass in our DFT code, 6 runs (100 atoms): 175 to 1,210 s each on 16 vCPUs (Intel Xeon).", "levels of the glass in our DFT code, once with HSE06 and twice with dielectric-dependent PBE0, 6 runs (100 atoms): 200 to 549 s each on 16 vCPUs (AMD EPYC, Intel Xeon).", "melt and quench of the insulator on the channel with PET-MAD, 10 runs (270 atoms): 1,146 to 2,612 s each on 16 vCPUs (AMD EPYC).", "r²SCAN relaxation of the stack in our DFT code, 10 runs (366 atoms): 250 to 717 s each on 16 vCPUs (Intel Xeon)."]}